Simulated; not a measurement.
{"formula": "K3Cr(OH)6", "space_group": "R-3c", "property": "a calculation that gave no result", "of": {"calculation": "magnetocrystalline anisotropy", "settings": {"functional": "r2SCAN", "self-consistent": false}}, "method": {"name": "magnetocrystalline anisotropy, for the crystal as relaxed in r²SCAN+U (U = 1 eV on Cr)", "program": "dft"}, "notes": ["The remaining notes are on the crystal's structure and ground state.", "In our tests on oxides, the gap in r²SCAN with a U missed measured ones by 0.5 eV on average, and was about as often too wide as too narrow.", "r²SCAN+U can choose the wrong magnetic order, or give one to a crystal that really has none."], "structure": {"cell": {"a": 10.644, "c": 11.082}, "sites": [["K", "18e", 0.3777, 0, 0.25], ["Cr", "6b", 0, 0, 0], ["O", "36f", 0.0127, 0.1595, 0.3934], ["H", "36f", 0.0605, 0.1547, 0.3214]], "relaxed_in": "r²SCAN+U (U = 1 eV on Cr)", "starting_structure": "a calculated one from the Materials Project"}, "ground_state": {"method": "r²SCAN+U", "program": "dft", "energy_above_hull_meV_per_atom": 0, "magnetic_order": "antiferromagnetic"}, "notes_on_the_results": {"notes": ["The anisotropy is not settled, since the spins' response to spin–orbit coupling comes out unstable in second variation. Self-consistent runs, which don't need that response, weren't made. An unstable response may be the method's fault, or the calculated collinear order may be no minimum."]}, "run_times": {"this_calculation": ["r²SCAN single point with force-theorem magnetic anisotropy, stopped by an error, 3 runs (32 atoms, 32 k-points, spin-polarised): 30 to 40 s each on 16 vCPUs (AMD EPYC), summing to 1.7 min.", "r²SCAN single point (32 atoms, 32 k-points, spin-polarised): 14 s on 16 vCPUs (AMD EPYC).", "pymatgen, Ewald sums of magnetic dipoles: 1 s on 4 vCPUs (Intel Xeon).", "Together these used 32 vCPU-minutes."]}}